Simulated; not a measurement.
{"formula": "Li6CaCl8", "space_group": "Fm-3m", "property": "effective masses", "method": {"name": "r²SCAN without spin–orbit coupling or phonons, as the bare bands' conductivity masses, averaged over each edge's carriers at 300 K", "program": "The DFT code and BoltzTraP2 26.3.1", "known_error": "In our tests against HSE06 with spin–orbit coupling, r²SCAN's mean masses were 8% off for the electrons of 12 semiconductors and 13% off for the holes of nine, which were mostly too light."}, "notes": ["The distance to the next band is the least at one k-point, among the states within 0.1 eV of the edge.", "Spin–orbit coupling splits a degenerate valence top, and in our tests on nine cubic crystals made the holes' density-of-states mass 1.8 times lighter.", "The remaining notes are on the crystal's structure and ground state.", "The gap of a halide in r²SCAN is typically 25 to 35% too narrow, by our tests."], "values": {"electron_mass_mₑ": 0.94, "electron_density_of_states_mass_mₑ": 0.89, "effective_density_of_conduction_states_at_300_K_per_cm3": 2.1e+19, "conduction_bottom_at": "Γ", "distance_to_the_next_conduction_band_eV": 0.0, "hole_mass_mₑ": 2.3, "hole_density_of_states_mass_mₑ": 7.3, "effective_density_of_valence_states_at_300_K_per_cm3": 5e+20, "valence_top_at": "Γ", "distance_to_the_next_valence_band_eV": 0.0}, "structure": {"cell": {"a": 10.447}, "sites": [["Li", "24d", 0, 0.25, 0.25], ["Ca", "4a", 0, 0, 0], ["Cl", "8c", 0.25, 0.25, 0.25], ["Cl", "24e", 0.2545, 0, 0]], "relaxed_in": "r²SCAN", "starting_structure": "a calculated one from the Alexandria database"}, "ground_state": {"method": "r²SCAN", "program": "dft", "energy_above_hull_meV_per_atom": 34, "magnetic_order": "none"}, "notes_on_the_results": {"notes": ["Three bands meet at the valence top, to within 5 meV."]}, "run_times": {"this_property": ["r²SCAN single point with band energies, 3 runs (15 atoms, 3×3×3 k-mesh): from 3 s (bands at 5 k-points) to 6 s (bands at 1 k-point) on 4 vCPUs, summing to 14 s.", "r²SCAN single point with band energies, 4 runs (15 atoms, 3×3×3 k-mesh): from 8 s (bands at 136 k-points) to 24 s (bands at 320 k-points) on 16 vCPUs (Intel Xeon), summing to 57 s.", "BoltzTraP2, band interpolation and Boltzmann transport (15 atoms, 14 bands, 213 irreducible k-points): 13 s on 4 vCPUs (AMD EPYC).", "Together these used 17 vCPU-minutes."]}}